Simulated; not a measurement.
{"formula": "CaGd2Te4", "space_group": "P2/m", "property": "magnetic ground state among collinear orders", "method": {"name": "r²SCAN+rVV10", "program": "dft", "known_error": "On compounds whose moments are Gd's in our tests, it told rightly whether a magnet has a net moment or is an antiferromagnet in 74 of 88, and gave a net moment to 14 of the 68 antiferromagnets. Its competing phases and elements may have used any of our builds. Put on one zero, their energies agreed within 0.13 meV per atom in nine of ten, but about one magnetic run in fifty ended in another state."}, "notes": ["The moments are spins alone, and a site's is that within a sphere whose radius is about 0.4 of its atom's shortest bond.", "A label such as Gd1 counts that element's sites, in the structure's order.", "The values with spin–orbit coupling rest on a further run, with no atom moved and the spins started along c. All the others leave it out.", "Without spin–orbit coupling, a narrow gap in r²SCAN+rVV10 of a compound of Sb, Te, Hg or Tl can be too wide as well as too narrow.", "With spin–orbit coupling a gap in r²SCAN+rVV10 is usually too narrow, so it needn't be nearer the real one than the gap without."], "caution": "Some of these results are doubtful; see the notes after them.", "values": {"magnetic_order": "antiferromagnetic", "kind_of_order_is_decided_in_this_method": false, "net_moment_μB_per_formula_unit": 0.0, "site_moments_μB": {"Gd1": [7.03, -7.03], "Gd2": [7.02, -7.02]}, "with_spin_orbit": {"sizes_of_spin_moments_μB": {"Gd": 7.0}}, "without_it_on_the_same_k_points": {"sizes_of_spin_moments_μB": {"Gd": 7.03}}, "list_of_orders": [{"order": "the ground state's order (spins opposed in half of the Gd1–Gd2 pairs at 4.38 Å, all of the Gd1–Gd1 pairs at 4.42 Å, all of the Gd2–Gd2 pairs at 4.42 Å and all of the Gd1–Gd1 pairs at 7.66 Å)", "energy_meV_per_magnetic_atom": -1.1}, {"order": "spins opposed in all of the Gd1–Gd2 pairs at 4.38 Å, none of the Gd1–Gd1 pairs at 4.42 Å, none of the Gd2–Gd2 pairs at 4.42 Å and none of the Gd1–Gd1 pairs at 7.66 Å", "energy_meV_per_magnetic_atom": -1.0}, {"order": "spins opposed in half of the Gd1–Gd2 pairs at 4.38 Å, all of the Gd1–Gd1 pairs at 4.42 Å, all of the Gd2–Gd2 pairs at 4.42 Å and none of the Gd1–Gd1 pairs at 7.66 Å", "energy_meV_per_magnetic_atom": -1.0}, {"order": "parallel spins", "energy_meV_per_magnetic_atom": 0}]}, "structure": {"cell": {"a": 7.562, "b": 4.417, "c": 7.663, "beta": 108.24}, "sites": [["Ca", "1a", 0, 0, 0], ["Gd", "1f", 0, 0.5, 0.5], ["Gd", "1g", 0.5, 0, 0.5], ["Te", "2m", 0.2475, 0, 0.7423], ["Te", "2n", 0.2588, 0.5, 0.2505]], "relaxed_in": "r²SCAN+rVV10", "starting_structure": "a calculated one, made by putting other elements into a structure from the Materials Project or the Crystallography Open Database and relaxing it with the learned potential PET-OMat"}, "ground_state": {"method": "r²SCAN+rVV10", "program": "dft", "energy_above_hull_meV_per_atom": 20}, "notes_on_the_results": {"notes": ["By their coarse meshes of k-points, the list's energies can be several meV off.", "Learned potentials relaxed some other structures of this formula and put them higher, and DFT didn't calculate them, so one may still be lower.", "The magnetic order is undecided, since the lowest states are too close to rank with confidence. One of them has a net moment of 14.0 μB per formula unit, and the values are for another. Spins are opposed in half of the Gd1–Gd2 pairs at 4.38 Å and in all of the Gd1–Gd1 pairs at 4.42 Å. The spins form (011) layers 1.9 Å apart, two up and two down.", "This is the lowest state found from ten collinear starts. The list's distances and energies, per Gd, are from rougher runs with fewer k-points, on the structure relaxed from parallel spins. With the full k-points, and relaxed only where that promised a gain, this state lies 0.9 meV per Gd below parallel spins. Relaxing this order promised next to no gain, so its structure is the one to which the parallel start relaxed. The gap depends on the order: in r²SCAN+rVV10 and on the same k-points, another state, with a net moment of 14.0 μB per formula unit, has a gap that is 0.35 eV narrower. The list leaves out further states, from −0.8 up."]}}